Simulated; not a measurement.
{"material": "amorphous SiO₂/largely crystalline HfO₂ with an oxide layer of 75% Ti and 25% Sr", "family": "dipole layers between amorphous silica and largely crystalline hafnia", "design": {"dopant": "Ti", "codopant": "Sr", "share": 25}, "added_cations_1e14_per_cm2": {"Sr": 1.81, "Ti": 5.44}, "method": "Learned potentials made this structure. NEP89 quenched the two films, and PET-MAD relaxed them, and then, with every mass set to 25 u, melted the middle of the stack at 5000 K, held it at 3200 K for 4.5 ps, cooled it to 1400 K in 9 ps and then to 100 K, and relaxed it. r²SCAN at 500 eV (PAW, Γ point, dipole correction) then relaxed it for up to 12 steps, towards 0.12 eV/Å. Atoms tagged 0 stayed where the potentials put them, and those tagged 2 moved as one body. The undoped stacks' and crystalline oxides' values were calculated beforehand in the DFT code, with the same PAW files. A threshold shift is the vacuum step of a blank, which is the same stack with a layer of HfO₂, less this stack's.", "check_against_measurements": "This method missed its check: for six elements, differences between mean shifts were 0.32 V off, where 0.25 was allowed and predicting no change gives 0.44. That supports a large change's direction, and not its size. The other quantities are unchecked. Measured with Sr alone, in other stacks: the most negative of five caps of unknown dose (Kirsch et al., Applied Physics Letters, 2008), whose shifts were 0.25 to 0.6 V in size (Sivasubramani et al., VLSI Symposium 2007). Measured with Ti alone, in other stacks: about +0.25 V for 1 nm of its oxide (Maeng et al., Applied Physics Letters 96, 082905, 2010).", "limits": "There is no silicon channel, gate metal or fixed charge, and the layer was put at the interface by hand. The potentials have no explicit long-range electrostatics. PET-MAD's energies favour large dipoles more than r²SCAN's do, so it probably exaggerates differences between layers. The slab's free faces can set its gap. The melt's height is fixed by an assumed volume for each oxide, which the added thickness mostly repeats.", "note": "This is one small glass. Its step scatters from glass to glass by 0.6 to 1.2 V, depending on the layer, so only the mean of many is a prediction. A state's shares are as the DFT code divides it among the atoms, and another division would give other shares.", "zero_of_the_shifts": "The blank only adds HfO₂ to HfO₂, which should shift nothing, yet its vacuum step lies 0.26 ± 0.05 V from that of the stack with no layer, for an unknown cause. So the zero of these shifts is unsure by about that much, and those from the blank were mostly more negative than the measured ones.", "threshold_shift_of_all_cells_V": {"mean": -0.443, "standard_error": 0.079, "cells": 128, "mean_from_the_stack_with_no_layer": -0.178}, "r2SCAN": {"vacuum_step_hafnia_less_silica_eV": -1.092, "slab_gap_eV": 2.892, "highest_filled_state_shares": {"Si": 0.0, "O": 0.94, "Hf": 0.06, "Ti": 0.0, "Sr": 0.0}, "lowest_empty_state_shares": {"Si": 0.01, "O": 0.19, "Hf": 0.0, "Ti": 0.8, "Sr": 0.0}, "threshold_shift_V": -0.452, "largest_force_left_eV_per_angstrom": 0.345, "dopants": {"Sr": {"effective_coordination_number": 6.02, "oxygen_bond_angstrom": 2.613, "share_of_its_oxygens_on_Si": 0.57, "share_of_its_oxygens_on_Hf": 0.5}, "Ti": {"effective_coordination_number": 4.11, "oxygen_bond_angstrom": 1.859, "share_of_its_oxygens_on_Si": 0.38, "share_of_its_oxygens_on_Hf": 0.38}}, "Si_O_Si_bridges": 43, "oxygens_on_one_Si": 10, "O_O_bonds": 0}, "structure_from_the_learned_potentials": {"cell_angstrom": [10.5, 10.5, 29.0], "elements": "Si O Si Si Si O O O O Si O O Si O O O O O Si O O Si O O Si Si O Si O Si O O O O Si O O Si O Si O O O Si Si O Si Si Si O Si O O O Si O O O O O O O O Si O O O O O Si O O Hf O Hf O O O O O O Hf O O O Hf Hf O Hf O O Hf Hf Hf O O Hf O Hf O O Hf Hf Hf O Hf O O O Hf O O Hf Hf Hf O O O O O O Hf O O Hf O O O O O O O O O O Hf O O Hf Hf O O O O O O O O Ti O O Ti O Ti O Ti Ti O O O O O Ti Sr O Sr", "tags": "0000100111000100000111001101100111011011100001101100001110011011110010002212121222122121222221112111211221222211221221211221112222211111121111111111111111111111111111", "positions_angstrom": [[8.664, 9.329, 6.354], [10.185, 8.838, 6.293], [7.684, 6.596, 6.207], [7.259, 2.282, 8.632], [7.61, 8.65, 11.76], [2.057, 10.131, 6.275], [5.978, 1.662, 7.839], [2.217, 5.995, 11.45], [4.427, 6.874, 12.454], [2.754, 2.33, 9.256], [9.453, 3.037, 5.36], [3.985, 9.291, 7.75], [4.941, 5.082, 6.38], [10.128, 10.158, 9.857], [10.035, 4.465, 7.609], [1.264, 8.725, 8.338], [8.048, 9.364, 7.874], [1.68, 3.224, 8.406], [7.469, 8.053, 8.673], [3.801, 10.056, 12.522], [3.592, 7.452, 9.808], [2.231, 9.707, 12.515], [6.226, 5.941, 5.864], [8.746, 0.332, 5.743], [5.179, 4.32, 9.281], [3.757, 6.423, 11.037], [8.416, 2.32, 7.517], [9.106, 0.619, 10.753], [4.139, 3.12, 9.356], [5.539, 1.998, 6.293], [4.389, 0.881, 6.023], [10.179, 5.371, 12.328], [0.175, 7.484, 10.506], [7.913, 1.286, 9.799], [3.386, 0.126, 7.064], [2.389, 1.948, 10.801], [0.387, 4.903, 9.992], [2.026, 5.938, 6.227], [8.588, 9.972, 11.872], [5.09, 10.31, 11.575], [6.692, 3.682, 9.286], [6.88, 1.986, 5.37], [7.811, 8.13, 5.605], [4.512, 8.522, 9.051], [0.859, 4.606, 8.523], [9.851, 1.82, 11.533], [2.113, 2.053, 12.418], [1.22, 8.806, 6.717], [0.553, 6.02, 11.139], [4.786, 5.27, 10.533], [9.922, 4.499, 5.98], [8.8, 5.603, 5.584], [1.813, 5.718, 7.828], [5.887, 7.891, 8.532], [1.482, 7.974, 15.089], [1.15, 3.286, 12.741], [6.178, 9.266, 12.146], [4.932, 5.23, 7.983], [3.539, 5.602, 5.761], [1.839, 9.332, 10.984], [1.522, 0.617, 12.954], [0.9, 5.006, 5.464], [4.795, 9.774, 10.074], [0.706, 8.93, 9.882], [7.816, 8.115, 10.232], [7.592, 7.291, 12.687], [4.967, 3.49, 6.069], [1.839, 7.519, 5.974], [3.267, 1.629, 16.315], [8.409, 1.913, 5.946], [7.998, 6.759, 7.821], [3.024, 1.074, 8.307], [6.254, 5.344, 22.114], [7.366, 3.594, 21.824], [9.815, 0.158, 19.474], [10.088, 0.092, 21.626], [1.187, 7.103, 18.27], [7.697, 1.845, 23.638], [9.48, 3.139, 14.39], [4.888, 1.842, 23.59], [10.086, 3.587, 21.622], [3.59, 0.091, 23.213], [0.739, 8.999, 19.953], [2.118, 0.091, 21.821], [7.368, 0.096, 21.825], [1.942, 9.064, 18.21], [1.003, 1.841, 22.103], [9.159, 5.448, 15.87], [1.004, 8.842, 22.106], [2.446, 8.842, 23.636], [2.445, 1.844, 23.629], [8.842, 3.592, 23.211], [1.004, 5.34, 22.104], [9.771, 3.71, 19.496], [6.266, 7.033, 17.877], [5.999, 5.282, 20.02], [6.255, 8.846, 22.112], [3.454, 5.449, 19.98], [9.953, 7.084, 19.489], [9.115, 7.539, 17.672], [4.838, 0.094, 21.63], [2.119, 5.301, 18.47], [1.777, 1.906, 17.753], [8.842, 0.094, 23.213], [7.699, 5.343, 23.64], [7.165, 1.823, 18.26], [10.14, 1.842, 23.583], [4.889, 5.343, 23.589], [2.117, 7.092, 21.822], [6.252, 1.845, 22.113], [8.46, 0.221, 17.82], [5.962, 2.108, 14.539], [3.591, 7.091, 23.214], [3.588, 3.592, 23.213], [7.398, 8.817, 18.052], [10.085, 7.09, 21.622], [4.888, 8.841, 23.586], [0.563, 0.074, 17.834], [2.445, 5.341, 23.635], [10.342, 8.3, 15.179], [2.973, 0.421, 18.704], [8.844, 7.092, 23.214], [7.698, 8.848, 23.64], [5.679, 1.858, 19.865], [4.726, 3.77, 19.561], [5.933, 3.612, 17.828], [4.837, 7.092, 21.629], [10.14, 5.34, 23.579], [4.837, 3.592, 21.631], [2.117, 3.593, 21.818], [10.14, 8.837, 23.582], [8.565, 3.017, 17.307], [8.711, 8.866, 19.662], [6.037, 8.762, 19.935], [0.65, 1.901, 19.765], [4.902, 6.95, 19.461], [8.828, 5.413, 19.454], [7.366, 7.095, 21.83], [4.704, 10.369, 19.496], [5.536, 5.346, 16.7], [8.505, 1.97, 19.734], [0.773, 5.269, 20.038], [7.842, 3.154, 12.368], [1.861, 8.552, 13.575], [3.429, 2.476, 13.351], [2.142, 8.919, 16.231], [5.579, 1.35, 11.696], [4.248, 4.197, 15.565], [6.204, 2.733, 12.812], [6.088, 6.294, 15.008], [6.002, 0.049, 17.991], [9.794, 3.691, 16.169], [0.536, 4.022, 17.835], [6.063, 6.285, 13.226], [7.702, 8.621, 15.987], [8.954, 7.303, 15.891], [4.209, 2.446, 15.078], [3.023, 3.362, 18.528], [3.963, 6.003, 17.662], [3.641, 8.55, 19.184], [5.695, 4.541, 12.956], [1.774, 6.434, 15.266], [9.709, 3.433, 12.628], [9.771, 0.226, 15.609], [0.554, 2.208, 16.172], [2.693, 5.03, 13.738]]}, "structure_after_r2SCAN": {"cell_angstrom": [10.5, 10.5, 29.0], "elements": "Si O Si Si Si O O O O Si O O Si O O O O O Si O O Si O O Si Si O Si O Si O O O O Si O O Si O Si O O O Si Si O Si Si Si O Si O O O Si O O O O O O O O Si O O O O O Si O O Hf O Hf O O O O O O Hf O O O Hf Hf O Hf O O Hf Hf Hf O O Hf O Hf O O Hf Hf Hf O Hf O O O Hf O O Hf Hf Hf O O O O O O Hf O O Hf O O O O O O O O O O Hf O O Hf Hf O O O O O O O O Ti O O Ti O Ti O Ti Ti O O O O O Ti Sr O Sr", "tags": "0000100111000100000111001101100111011011100001101100001110011011110010002212121222122121222221112111211221222211221221211221112222211111121111111111111111111111111111", "positions_angstrom": [[8.664, 9.329, 6.354], [10.185, 8.838, 6.293], [7.684, 6.596, 6.207], [7.259, 2.282, 8.632], [7.764, 8.839, 11.718], [2.057, 10.131, 6.275], [5.978, 1.662, 7.839], [2.25, 6.057, 11.503], [4.586, 7.047, 12.305], [2.764, 2.34, 9.228], [9.453, 3.037, 5.36], [3.985, 9.291, 7.75], [4.941, 5.082, 6.38], [10.148, 10.219, 9.727], [10.035, 4.465, 7.609], [1.264, 8.725, 8.338], [8.048, 9.364, 7.874], [1.68, 3.224, 8.406], [7.469, 8.053, 8.673], [3.874, 10.068, 12.508], [3.591, 7.424, 9.772], [2.29, 9.813, 12.444], [6.226, 5.941, 5.864], [8.746, 0.332, 5.743], [5.169, 4.312, 9.268], [3.793, 6.438, 11.042], [8.416, 2.32, 7.517], [9.176, 0.712, 10.617], [4.165, 3.091, 9.299], [5.539, 1.998, 6.293], [4.389, 0.881, 6.023], [10.242, 5.524, 12.3], [0.232, 7.592, 10.502], [7.895, 1.259, 9.747], [3.386, 0.126, 7.064], [2.372, 1.998, 10.754], [0.411, 4.974, 9.99], [2.026, 5.938, 6.227], [8.718, 10.146, 11.813], [5.141, 10.357, 11.545], [6.69, 3.692, 9.269], [6.88, 1.986, 5.37], [7.811, 8.13, 5.605], [4.512, 8.522, 9.051], [0.859, 4.606, 8.523], [9.962, 1.918, 11.31], [2.125, 2.209, 12.347], [1.22, 8.806, 6.717], [0.615, 6.133, 11.094], [4.726, 5.199, 10.548], [9.922, 4.499, 5.98], [8.8, 5.603, 5.584], [1.813, 5.718, 7.828], [5.887, 7.891, 8.532], [1.193, 8.404, 14.908], [1.008, 3.308, 12.669], [6.296, 9.366, 12.109], [4.932, 5.23, 7.983], [3.539, 5.602, 5.761], [1.882, 9.514, 10.899], [1.655, 0.746, 12.956], [0.9, 5.006, 5.464], [4.821, 9.764, 10.073], [0.745, 9.023, 9.849], [7.848, 8.164, 10.229], [7.941, 7.6, 12.759], [4.967, 3.49, 6.069], [1.839, 7.519, 5.974], [3.128, 2.569, 15.907], [8.409, 1.913, 5.946], [7.998, 6.759, 7.821], [3.024, 1.074, 8.307], [5.799, 6.207, 21.475], [6.911, 4.457, 21.185], [9.385, 1.012, 18.829], [9.632, 0.955, 20.987], [0.672, 8.034, 17.752], [7.241, 2.708, 22.999], [9.09, 3.352, 14.003], [4.432, 2.704, 22.951], [9.631, 4.45, 20.983], [3.135, 0.954, 22.574], [0.29, 9.925, 19.376], [1.663, 0.954, 21.182], [6.912, 0.959, 21.185], [1.515, 9.953, 17.735], [0.547, 2.704, 21.464], [9.226, 6.018, 15.059], [0.549, 9.704, 21.467], [1.99, 9.705, 22.997], [1.99, 2.707, 22.99], [8.387, 4.454, 22.572], [0.549, 6.203, 21.465], [9.338, 4.541, 18.876], [5.791, 8.014, 17.22], [5.569, 6.15, 19.349], [5.8, 9.708, 21.473], [2.988, 6.375, 19.333], [9.43, 7.852, 18.841], [8.515, 7.974, 16.934], [4.383, 0.957, 20.991], [1.674, 6.237, 17.734], [1.433, 2.769, 17.258], [8.386, 0.957, 22.574], [7.243, 6.205, 23.001], [6.789, 2.627, 17.667], [9.684, 2.705, 22.943], [4.433, 6.206, 22.95], [1.661, 7.954, 21.183], [5.796, 2.708, 21.474], [8.105, 1.109, 17.124], [6.012, 2.612, 14.304], [3.135, 7.953, 22.575], [3.133, 4.454, 22.574], [7.036, 9.661, 17.213], [9.63, 7.953, 20.983], [4.433, 9.704, 22.947], [0.186, 0.95, 17.215], [1.99, 6.204, 22.996], [10.086, 8.705, 14.676], [2.581, 1.284, 18.164], [8.389, 7.955, 22.575], [7.243, 9.711, 23.0], [5.263, 2.695, 19.239], [4.257, 4.67, 18.951], [5.544, 4.36, 17.244], [4.382, 7.955, 20.99], [9.685, 6.202, 22.94], [4.382, 4.455, 20.992], [1.662, 4.456, 21.178], [9.685, 9.7, 22.943], [8.222, 3.934, 16.894], [8.326, 9.663, 18.813], [5.621, 9.635, 19.352], [0.238, 2.75, 19.145], [4.478, 7.836, 18.846], [8.323, 6.198, 18.921], [6.911, 7.958, 21.19], [4.355, 11.221, 18.872], [5.324, 6.113, 16.259], [8.083, 2.731, 19.176], [0.309, 6.116, 19.368], [7.842, 3.114, 11.818], [1.834, 8.56, 13.372], [3.454, 2.882, 13.085], [1.757, 9.633, 15.773], [5.569, 1.416, 11.626], [4.228, 5.038, 14.885], [6.261, 2.952, 12.518], [6.532, 6.843, 14.809], [5.629, 0.864, 17.332], [9.491, 4.356, 15.653], [0.142, 4.82, 17.241], [6.27, 6.613, 13.032], [7.558, 9.509, 15.254], [8.488, 7.872, 15.138], [4.261, 3.19, 14.761], [2.581, 4.277, 17.93], [3.683, 6.696, 17.106], [3.236, 9.418, 18.588], [6.264, 4.907, 12.73], [1.521, 6.936, 15.508], [9.631, 3.557, 12.334], [9.654, 0.849, 14.946], [0.486, 3.095, 15.529], [1.876, 5.214, 13.915]]}, "run_times": ["melt and quench of 2 cells with the learned potential PET-MAD, 64 runs (166 atoms): 2,059 to 6,243 s each on 4 vCPUs (AMD EPYC, Intel Xeon).", "r²SCAN relaxation, 128 runs (166 atoms): 95 to 902 s each on 16 vCPUs (AMD EPYC, Intel Xeon).", "HSE06 single point, 4 runs (166 atoms): 474 to 616 s each on 16 vCPUs (AMD EPYC)."]}